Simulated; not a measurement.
{"formula": "WMo2", "space_group": "P-1", "property": "electric field gradients and quadrupole couplings", "method": {"name": "r²SCAN", "program": "dft", "known_error": "In our tests on 74 crystals, 83 quadrupole couplings of various elements lay typically 10% from the measured ones, and within 25% four times in five, though small ones can be far off."}, "notes": ["The gradients are for atoms at rest. Vzz is the tensor's principal value of largest size. A coupling is the size of eQVzz/h, for the isotope's tabulated quadrupole moment Q (Stone, IAEA, INDC(NDS)-0833, 2021). A site's number counts its element's sites in the structure's order.", "Spin–orbit coupling is left out, which can move the gradients at and beside W. In our tests it moved some heavy elements' by next to nothing, and Bi's in Bi₂Se₃ by over half.", "We haven't compared a gradient at W with measurement, so the known error doesn't cover it."], "caution": "Some of these results are doubtful; see the notes after them.", "structure": {"cell": {"a": 2.734, "b": 5.235, "c": 6.882, "alpha": 78.05, "beta": 82.38, "gamma": 79.99}, "sites": [["W", "2i", 0.0846, 0.0831, 0.1669], ["Mo", "2i", 0.2518, 0.2498, 0.5], ["Mo", "2i", 0.4176, 0.4165, 0.8332]], "relaxed_in": "r²SCAN", "starting_structure": "a calculated one from the Alexandria database"}, "values": {"sites": {"W": {"Vzz_1e21_V_per_m2": -2.59, "asymmetry": 0.98}, "Mo1": {"Vzz_1e21_V_per_m2": -0.6, "asymmetry": 0.87, "Vzz_axis": "at 35° to its shortest bond (to Mo)", "isotope": "95Mo", "quadrupole_coupling_size_MHz": 0.317, "highest_NQR_line_MHz": 0.086}, "Mo2": {"Vzz_1e21_V_per_m2": -1.24, "asymmetry": 0.53, "Vzz_axis": "at 16° to its shortest bond (to W)", "isotope": "95Mo", "quadrupole_coupling_size_MHz": 0.659, "highest_NQR_line_MHz": 0.188}}}, "ground_state": {"method": "r²SCAN", "program": "dft", "energy_above_hull_meV_per_atom": 5, "magnetic_order": "none"}, "notes_on_the_results": {"notes": ["At Mo1, a coarser mesh of k-points changes the gradient by 23%.", "At Mo2, a coarser mesh of k-points changes the gradient by 12%.", "By Löwdin's projections, Mo1's d orbitals hold 5.24 electrons, and dxy + dx²−y² − (dxz + dyz)/2 − dz² is −0.01, with z along the axis of Vzz; Mo2's d orbitals hold 5.25 electrons, and dxy + dx²−y² − (dxz + dyz)/2 − dz² is −0.02, with z along the axis of Vzz. These counts move charge from anions to cations, so they compare only between sites with like neighbours, and to about 0.03 electron. A positive imbalance makes Vzz more positive, but uneven p orbitals, which aren't counted, often outweigh it.", "At W, a coarser mesh of k-points may change the gradient by up to a quarter, or by 0.04 × 10²¹ V/m² where it is small.", "Where the asymmetry is near 1, Vzz's sign and axis say little."]}, "run_times": {"this_property": ["r²SCAN single point with electric field gradients, 2 runs (6 atoms): 21 s (2,016 k-points) and 46 s (4,320 k-points) on 16 vCPUs (AMD EPYC).", "r²SCAN single point (6 atoms, 1,040 k-points): 18 s on 16 vCPUs (AMD EPYC).", "Together these used 23 vCPU-minutes."]}}